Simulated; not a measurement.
{"formula": "K3Be2F8", "space_group": "R-3m", "property": "magnetocrystalline anisotropy and orbital moments", "method": {"name": "r²SCAN with spin–orbit coupling, by second variation with a local stand-in for r²SCAN's exchange–correlation kernel in the spins' response", "program": "dft", "known_error": "On 20 ferromagnetic metals in our tests, given their measured structures and orders, it had the measured easy direction for 15 and the anisotropy constant within a factor of two for 10, but another order can reverse its sign."}, "notes": ["These values belong to the calculated collinear order, which may well not be the real one, and another order would have others.", "The finest k-mesh has 1,960 points, with 106 empty bands and a smearing of 0.1 eV.", "An element's sites are numbered as they come in the structure.", "The remaining notes are on the crystal's structure and ground state.", "r²SCAN can give a metal moments that are too large, or that the real one lacks, and can choose the wrong order."], "caution": "The crystal's structure or ground state is in some doubt; see the notes after the results.", "values": {"anisotropy_constant_MJ_per_m3": null}, "structure": {"cell": {"a": 5.538, "c": 20.414}, "sites": [["K", "3a", 0, 0, 0], ["K", "6c", 0, 0, 0.2055], ["Be", "6c", 0, 0, 0.4111], ["F", "6c", 0, 0, 0.3351], ["F", "18h", 0.1525, 0.8475, 0.5652]], "relaxed_in": "r²SCAN", "starting_structure": "a calculated one from the Alexandria database"}, "ground_state": {"method": "r²SCAN", "program": "dft", "energy_above_hull_meV_per_atom": 48, "magnetic_order": "ferromagnetic", "kind_of_order_is_decided_in_this_method": false}, "notes_on_the_results": {"notes": ["None of the figures below is given as a value, since it is an oxide or a halide that comes out as a metal, which is often false and then spoils the anisotropy.", "Spin–orbit coupling is added to the collinear state by second variation. In r²SCAN the spin moments within atomic spheres are F1 0.16, F2 0.09 μB. The net spin moment gives μ₀M = 0.06 T.", "The easy axis comes out as c. Spins at right angles to it, along a, cost 0.0345 meV per magnetic atom more, so K = 0.245 MJ/m³, to within about 0.089 from the k-points and their smearing.", "Orbital moments within atomic spheres, in second variation, with the spins along c and then along a, and positive where parallel to the atom's spin: F1 0.021 and 0.002; F2 0.001 and 0.005 μB.", "The remaining notes are on the crystal's structure and ground state.", "The magnetic order is undecided, since the lowest states are too close to rank with confidence.", "The crystal's carriers and moments are those of holes in its anions' p bands. A functional without exact exchange spreads such holes too far, and so can a hybrid on the same symmetric structure. A real crystal would probably trap them, on single anions or in bonds between two, and not be a magnetic metal."]}, "run_times": {"this_property": ["r²SCAN single point with force-theorem magnetic anisotropy, 2 runs (13 atoms, 245 k-points, spin-polarised): 35 s and 99 s (1,960-point k-mesh for the non-self-consistent bands) on 16 vCPUs.", "pymatgen, Ewald sums of magnetic dipoles: 1 s on 4 vCPUs (AMD EPYC).", "Together these used 36 vCPU-minutes."]}}